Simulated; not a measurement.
{"formula": "SrAlSbO5", "space_group": "C2/c", "property": "band gap under pressure", "method": {"name": "r²SCAN, from cells of slightly less and more volume with the shape and atoms relaxed, at 0 K", "program": "dft", "known_error": "In our tests of r²SCAN on nine mostly stiff crystals without moments, the gap's dE/d ln V was on average 1.0 eV from the measured one and its dE/dP 7 meV per GPa, though a soft crystal's error per GPa can be many times that."}, "notes": ["The slopes leave out spin–orbit coupling, which can change them.", "The remaining notes are on the crystal's structure and ground state.", "The gap in r²SCAN is typically 20 to 30% too narrow, by our tests."], "values": {"gap_slope_with_pressure_meV_per_GPa": 75.4, "gap_slope_with_log_volume_eV": -9.04, "least_direct_gap_slope_with_log_volume_eV": -7.89, "hydrostatic_bulk_modulus_GPa": 120}, "structure": {"cell": {"a": 6.85, "b": 9.165, "c": 7.327, "beta": 114.54}, "sites": [["Sr", "4e", 0, 0.3355, 0.25], ["Al", "4e", 0, 0.689, 0.25], ["Sb", "4a", 0, 0, 0], ["O", "4e", 0, 0.0714, 0.25], ["O", "8f", 0.0965, 0.2003, 0.6068], ["O", "8f", 0.1968, 0.4342, 0.9094]], "relaxed_in": "r²SCAN", "starting_structure": "a calculated one from the Alexandria database"}, "ground_state": {"method": "r²SCAN", "program": "dft", "energy_above_hull_meV_per_atom": 1, "band_gap_eV": 3.66, "band_gap_with_spin_orbit_eV": 3.66, "magnetic_order": "none"}, "notes_on_the_results": {"notes": ["With 2% less and more volume (steps of 0.02 in ln V), and the shape and atoms relaxed, the pressure changes by +2.47 and −2.32 GPa, which is a bulk modulus of 120 GPa. Each 1% of volume changes a by 0.57%, b by 0.20% and c by 0.42%, and the angles too.", "The r²SCAN gap changes by +180 meV when squeezed and by −182 meV when stretched, so dE/d ln V is −9.04 eV and dE/dP is 75.4 meV per GPa.", "The least direct gap changes by +157 meV when squeezed and by −159 meV when stretched, so its dE/d ln V is −7.89 eV and its dE/dP is 65.8 meV per GPa."]}, "run_times": {"this_property": ["r²SCAN relaxation in a fixed cell, 7 runs (16 atoms, 175 k-points): from 15 s (3 steps) to 29 s (5 steps) on 16 vCPUs (AMD EPYC), summing to 2.3 min.", "r²SCAN single point with band energies, 3 runs (16 atoms, bands at 60 k-points): from 7 s (48 k-points) to 8 s (45 k-points) on 16 vCPUs (AMD EPYC), summing to 23 s.", "Together these used 43 vCPU-minutes."]}}